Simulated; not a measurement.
{"formula": "La3Ga3Al2", "space_group": "Cmcm", "property": "plasma frequency and Fermi velocity", "method": {"name": "r²SCAN", "program": "The DFT code and BoltzTraP2 26.3.1", "known_error": "In our tests on 28 metals, its plasma frequencies missed the measured ones by 13% in the median and were mostly too high, most of all in the magnets Fe and FeSn, at 1.7 and 2.6 times the measured."}, "notes": ["BoltzTraP2 interpolated the bands from 652 irreducible k-points. The sums over the Fermi surface are at 300 K, without spin–orbit coupling. The plasma frequency is Drude's, unscreened. All electrons are taken to have one mean free path λ, which isn't calculated. Correlations that make electrons heavier are left out."], "caution": "The crystal's structure or ground state is in some doubt; see the notes after the results.", "structure": {"cell": {"a": 4.352, "b": 11.707, "c": 16.085}, "sites": [["La", "4c", 0, 0.0456, 0.25], ["La", "8f", 0, 0.3508, 0.0942], ["Ga", "4c", 0, 0.7729, 0.25], ["Ga", "8f", 0, 0.0758, 0.0526], ["Al", "8f", 0, 0.357, 0.6171]], "relaxed_in": "r²SCAN", "starting_structure": "a calculated one from the Alexandria database"}, "values": {"plasma_frequency_eV": 2.21, "rms_fermi_velocity_1e5_m_per_s": 2.84, "resistivity_times_mean_free_path_1e-16_ohm_m2": 30.6, "lowest_plasma_frequency_eV": 1.86, "highest_plasma_frequency_eV": 2.54, "resistivity_times_mean_free_path_along_best_axis_1e-16_ohm_m2": 23.8, "resistivity_times_mean_free_path_along_worst_axis_1e-16_ohm_m2": 43.2}, "ground_state": {"method": "r²SCAN", "program": "dft", "energy_above_hull_meV_per_atom": 46, "magnetic_order": "none"}, "notes_on_the_results": {"notes": ["The plasma frequency is 2.54 eV along a, 2.16 along c and 1.86 along b, with a root mean square of 2.21. On their own k-mesh, these sums have 0.59 states per eV and atom at the Fermi level.", "The resistivity times λ is 23.8 × 10⁻¹⁶ Ω m² along a, 30.5 along c and 43.2 along b, with a harmonic mean of 30.6.", "The remaining notes are on the crystal's structure and ground state.", "Another structure of this formula, one from Alexandria in space group Cmcm too but with its atoms arranged differently, lies 5 meV per atom below the crystal."]}, "run_times": {"this_property": ["r²SCAN single point with band energies, 7 runs (16 atoms, 120 k-points): from 16 s (bands at 50 k-points) to 1.8 min (bands at 320 k-points) on 16 vCPUs (Intel Xeon), summing to 7.3 min.", "BoltzTraP2, band interpolation and Boltzmann transport, 4 runs (16 atoms, 9 bands): from 2 s (258 irreducible k-points) to 5 s (652 irreducible k-points) on 4 vCPUs (AMD EPYC), summing to 13 s.", "Together these used 2.0 vCPU-hours."]}}